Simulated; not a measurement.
{"material": "amorphous Ge₃₅Te₄₄Se₂₁", "nominal_atomic_percent": {"Ge": 35.0, "Se": 21.0, "Te": 44.0}, "how_its_cells_were_made": "A learned potential (a NEP) cooled 6 melts of about 100 atoms (starting temperature 1200 K) at 0.7 K/ps, under 0.3 GPa, and another, PET-MAD, annealed them. VASP, in r²SCAN+rVV10 without spin, then relaxed each glass's atoms and volume at 0 K. The melts were cooled under a load, which was chosen to bring six trial glasses near their measured densities. So fast a quench leaves more disorder than a real glass has, and the composition may really crystallise or unmix.", "cell": "Number 2 of 6. One cell's values scatter about the glass's.", "atoms_in_the_cell": {"Ge": 35, "Se": 21, "Te": 44}, "structure": {"method": "A learned potential's quench, last relaxed in r²SCAN+rVV10 by our DFT code.", "cubic_cell_side_angstrom": 14.762, "positions_angstrom": {"Ge": [[11.85, 0.0, 6.51], [5.3, 6.68, 0.4], [0.56, 1.68, 6.8], [7.06, 13.29, 10.02], [5.48, 1.72, 8.96], [5.04, 9.5, 5.79], [10.63, 3.55, 0.46], [11.19, 5.55, 9.05], [2.28, 8.74, 11.19], [3.94, 2.3, 14.73], [9.38, 2.07, 4.02], [11.42, 5.68, 1.51], [0.55, 11.83, 12.46], [5.5, 11.35, 3.0], [12.21, 11.51, 3.87], [3.92, 10.23, 7.94], [14.06, 4.78, 4.53], [12.14, 11.25, 8.15], [2.27, 5.86, 3.26], [9.17, 12.5, 13.63], [6.42, 4.55, 1.14], [10.2, 9.63, 1.28], [1.9, 13.97, 0.99], [14.02, 13.77, 9.52], [3.82, 10.59, 12.04], [9.29, 10.07, 9.94], [6.02, 9.76, 13.79], [12.64, 4.38, 12.0], [8.41, 6.88, 8.46], [10.57, 10.63, 12.73], [6.34, 0.66, 12.71], [10.46, 14.55, 1.62], [0.24, 9.24, 5.81], [5.56, 5.85, 6.08], [5.18, 13.39, 6.09]], "Se": [[9.51, 6.42, 10.51], [6.26, 8.66, 1.28], [4.75, 3.11, 2.08], [2.36, 12.33, 11.09], [8.57, 11.35, 0.94], [10.08, 14.67, 14.03], [10.92, 9.5, 3.52], [11.88, 14.66, 8.89], [14.48, 11.08, 4.25], [3.59, 10.16, 4.02], [12.18, 2.64, 13.58], [11.97, 9.85, 14.49], [9.84, 5.54, 7.08], [13.59, 13.39, 11.88], [7.03, 12.72, 12.61], [14.54, 11.85, 8.26], [9.38, 12.37, 9.58], [8.5, 9.18, 7.89], [11.36, 1.95, 2.27], [10.4, 1.82, 6.26], [11.64, 3.44, 10.01]], "Te": [[11.78, 6.63, 12.93], [2.11, 13.76, 3.64], [12.48, 8.8, 6.78], [8.48, 0.9, 10.97], [14.71, 9.27, 12.28], [5.52, 10.33, 9.99], [0.0, 7.23, 3.79], [5.94, 6.07, 8.67], [7.48, 3.2, 9.75], [1.53, 2.77, 13.91], [10.75, 12.48, 5.79], [1.97, 8.62, 8.57], [8.44, 9.08, 12.34], [2.54, 6.21, 11.93], [0.99, 0.93, 9.29], [3.02, 12.65, 7.31], [5.44, 7.24, 12.63], [13.44, 7.03, 8.92], [0.9, 3.63, 2.84], [2.98, 1.81, 5.77], [1.15, 11.59, 0.23], [6.84, 0.31, 7.2], [7.92, 5.14, 3.28], [11.81, 9.65, 10.64], [11.51, 5.02, 4.05], [3.04, 6.44, 5.74], [6.58, 3.62, 5.22], [3.69, 3.33, 7.95], [12.55, 13.02, 1.8], [8.12, 3.42, 14.24], [14.32, 4.1, 7.04], [14.02, 0.22, 5.1], [6.83, 7.75, 4.87], [5.21, 3.45, 12.83], [8.49, 14.33, 3.21], [13.56, 6.42, 0.27], [9.25, 7.18, 0.99], [4.85, 14.14, 3.56], [0.0, 0.92, 0.53], [6.88, 11.45, 5.48], [2.74, 6.59, 0.79], [0.22, 4.82, 10.8], [4.27, 14.44, 14.71], [4.45, 0.24, 10.79]]}}, "density": {"method": "The volume that VASP's r²SCAN+rVV10 gave after the learned potential's quench.", "known_error": "It was about 4% under the measured density in 32 chalcogenide glasses and films.", "g_per_cm3": 5.07}, "thermal_conductivity": {"method": "Calculated by the harmonic theory of Allen and Feldman, in r²SCAN+rVV10 without spin, by our plane-wave PAW DFT code. That relaxed the cell's atoms again at its volume, to 0.003 eV/Å, and found its force constants by perturbation theory, at 300 eV and Γ. They were interpolated to 4×4×4 wavevectors, with the long-ranged forces of the Born charges. A mode's diffusivity sums its couplings to the others by the heat flux, and we gave that sum's delta function a Gaussian's standard deviation of 0.32 meV, which is four spacings of the lower half of the modes. The modes have Bose–Einstein statistics, and the structure is frozen at every temperature. Anharmonicity, the long free paths of sound waves, any electrons' heat and a film's interfaces are left out.", "known_error": "It usually reads low, and it failed its check on changes. For about 35 chalcogenide glasses and films at room temperature, it gave a median of about 0.75 of the measured value, and 0.6 to 1.15 for eight in ten. Most bulk selenides read about 0.7, as did Ge₂Sb₂Te₅, the best-measured film, while one laboratory's films and two Te-rich glasses mostly read high. It followed the changes among bulk Ge–Ga–Se glasses, but among like tellurides it did worse than assuming none. Other temperatures are unchecked, and many such glasses soften or crystallise below 600 K.", "at_300_k_w_per_m_k": 0.138, "along_x_y_and_z_at_300_k_w_per_m_k": [0.131, 0.141, 0.143], "by_temperature_w_per_m_k": {"100 K": 0.129, "150 K": 0.134, "200 K": 0.137, "250 K": 0.138, "300 K": 0.138, "400 K": 0.139, "500 K": 0.139, "600 K": 0.139}}, "dielectric_response": {"method": "Perturbation theory in r²SCAN+rVV10 by our DFT code, on one shifted k-point, with the ions' part from the harmonic modes at Γ. One soft mode can dominate that part in a cell.", "known_error": "These weren't checked against measurements, and defect levels in a quenched cell's gap can inflate them. In 99 chalcogenide cells the electronic constant was a median 6% above that of a method in VASP, and the static one 9%. In this cell, the program warned that the k-points may be too few for this response.", "electronic_dielectric_constant": 12.8, "static_dielectric_constant": 23.0, "mean_born_charges_e": {"Ge": 2.2, "Se": -1.86, "Te": -0.87}}, "run_times": ["r²SCAN+rVV10 relaxation, perturbation theory with a field and Allen–Feldman sums in our DFT code (100 atoms): 1,249 s on 16 vCPUs (AMD EPYC)."]}